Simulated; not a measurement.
{"formula": "CsLuBeSe3", "space_group": "Cmcm", "property": "refractive index and optical absorption", "method": {"name": "r²SCAN+rVV10 by independent particles, moved to HSE06's gap, without excitons, local fields, phonons or spin–orbit coupling", "program": "dft", "known_error": "In our tests on 54 crystals with direct gaps over 1.2 eV, it missed the refractive index measured below the gap by 3% on average, while Abbe numbers were about a quarter too high, and absorption near the edge was often only half the measured."}, "notes": ["The onsets share the error of HSE06's gap. In our tests on 150 semiconductors to which it gave 1 to 4 eV, HSE06 missed the measured gap by 0.3 eV on average, and was up to about 1 eV too narrow in ionic ones.", "Coordinates of k are in the reciprocal axes of the conventional cell.", "The remaining notes are on the crystal's structure and ground state.", "The gap in r²SCAN+rVV10 is typically 20 to 30% too narrow, by our tests."], "caution": "Some of these results are doubtful; see the notes after them.", "values": {"refractive_index_at_long_wavelengths": 2.26, "electronic_permittivity": 5.09, "refractive_index_at_589_nm": 2.36, "refractive_index_at_589_nm_by_polarisation": {"along a": 2.41, "along b": 2.28, "along c": 2.4}, "birefringence_at_long_wavelengths": 0.098, "birefringence_at_589_nm": 0.135, "abbe_number": 15, "onset_of_direct_absorption_at_1_per_μm_eV": 3.08, "onset_above_band_gap_eV": 0.12, "onset_of_direct_absorption_at_10_per_μm_eV": 3.91, "direct_absorption_at_589_nm_per_μm": 0, "efficiency_of_an_ideal_solar_cell_0.5_μm_thick_by_direct_absorption_percent": 3.4}, "structure": {"cell": {"a": 3.957, "b": 15.814, "c": 10.578}, "sites": [["Cs", "4c", 0, 0.2628, 0.25], ["Lu", "4a", 0, 0, 0], ["Be", "4c", 0, 0.541, 0.25], ["Se", "4c", 0, 0.9523, 0.25], ["Se", "8f", 0, 0.3855, 0.5703]], "relaxed_in": "r²SCAN+rVV10", "starting_structure": "a calculated one from the Open Quantum Materials Database"}, "ground_state": {"method": "r²SCAN+rVV10", "program": "dft", "energy_above_hull_meV_per_atom": 0, "magnetic_order": "none"}, "notes_on_the_results": {"notes": ["Every transition is moved up by 0.48 eV, which makes the least direct gap 3.04 eV, as in HSE06. The band gap in HSE06 is 2.96 eV, and without phonons nothing is absorbed between the two.", "The transition across r²SCAN+rVV10's least direct gap, at the zone-boundary point k = (0, 1, 0), is weak: its Kane energy 2|p|²/m is 0.94 eV, as a mean over polarisations (2.8 along a, 0.00 along b and 0.00 along c). The first transition at that point whose mean Kane energy is 1 eV or more lies 0.90 eV higher.", "Some polarisation reaches 1 per μm at 3.04 eV, and at 3.67 eV all of them do, a spread of 0.63 eV. By axis, it is first reached at 3.04 eV along a, 3.61 eV along b and 3.67 eV along c.", "Up to 10 eV, the mean ε₂, smoothed by 0.1 eV, has peaks of 7.8 at 5.0 eV and 8.3 at 7.0 eV.", "Sunlight (AM1.5G) offers 2.1 mA/cm² above the band gap of 2.96 eV, of which a film 500 nm thick on a mirror, with no reflection at its front, absorbs 1.4 by direct transitions. With only the radiative loss of a perfect absorber with that gap, a film's efficiency would be 3.4%.", "Spin–orbit coupling, which is left out, narrows the band gap by 0.08 eV, and may move the onsets by as much."]}, "run_times": {"this_property": ["HSE06 single point with band energies (12 atoms, 48 k-points, bands at 2 k-points): 25 s on 16 vCPUs (Intel Xeon).", "r²SCAN+rVV10 single point with independent-particle optics (12 atoms, 81 k-points, 154 bands, k·p interpolation between the k-points): 2.3 min on 4 vCPUs (Intel Xeon).", "r²SCAN+rVV10 single point with independent-particle optics (12 atoms, 81 k-points, 1 k-point for the optics, 36 empty bands): 60 s on 4 vCPUs (Intel Xeon).", "Together these used 20 vCPU-minutes."]}}